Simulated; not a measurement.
{"formula": "V2IrB2", "space_group": "Pnnm", "property": "orbital make-up of the electronic states", "method": {"name": "r²SCAN, with Löwdin's projections of the states", "program": "our DFT code", "known_error": "In our tests on 61 crystals, our DFT code and VASP agreed within 0.05 eV on a centre and 1 point on a share nine times in ten, but another choice of orbitals often changes a share by 10 to 60% of itself, and typically moves a centre by 0.1 eV, or by 0.3 for an early metal's d and 0.7 for a metal's p."}, "notes": ["Our DFT code projects the states on free atoms' orbitals, made orthogonal by Löwdin's method, and our own script averages over energy, so counts and shares are approximate.", "A shell's centre is the mean energy of the middle 80% of its filled states, over all its element's atoms, and its marks are the means around their 10% and 90% points. Its count includes its share of the bonds, so a formally empty shell has one too.", "Energies are from the Fermi level, and states are counted down to −12 eV, or −17 for V 3d and B 2p. A shell may have gaps between its marks, so its centre is a mean and needn't be a level. Weight in a distant band can pull a mark far out, and the centre too.", "Densities of states are of both spins, and are converged to about 5%, except beside narrow peaks and in dips. Those at the Fermi level are averaged over about 0.1 eV, so beside a steep edge they take in its tail.", "The rest of the states lies in shells that aren't named, such as most elements' outer s, or in no orbital, as between the atoms. Most metals' empty p shells aren't projected on, so their neighbours' counts and shares take in part of that weight.", "These states are calculated without spin–orbit coupling, which would split Ir 5d."], "values": {"filled_shells": {"V 3d": {"electrons_per_atom": 3.9, "centre_eV": -2.62, "lower_mark_eV": -6.4, "upper_mark_eV": -0.5}, "Ir 5d": {"electrons_per_atom": 7.8, "centre_eV": -4.36, "lower_mark_eV": -6.7, "upper_mark_eV": -1.4}, "B 2p": {"electrons_per_atom": 2.7, "centre_eV": -5.09, "lower_mark_eV": -8.9, "upper_mark_eV": -2.1}}, "states_at_the_fermi_level_per_eV_per_atom": 0.5, "mean_states_per_eV_per_atom_in_ranges_from_the_fermi_level": {"−1.5 to 0 eV": 0.47, "−0.3 to 0 eV": 0.55, "0 to 0.3 eV": 0.58, "0 to 1.5 eV": 0.74}, "shares_at_the_fermi_level_percent": {"V 3d": 62, "Ir 5d": 27, "B 2p": 6, "the rest": 4}, "states_at_the_fermi_level_per_eV_per_atom_of_its_element": {"V 3d": 0.77, "Ir 5d": 0.68, "B 2p": 0.077}}, "structure": {"cell": {"a": 7.134, "b": 9.226, "c": 3.074}, "sites": [["V", "4g", 0.0737, 0.1397, 0], ["V", "4g", 0.3153, 0.8677, 0], ["Ir", "4g", 0.1274, 0.6043, 0], ["B", "4g", 0.3755, 0.2678, 0], ["B", "4g", 0.3854, 0.4604, 0]], "relaxed_in": "r²SCAN", "starting_structure": "a calculated one from the Materials Project"}, "ground_state": {"method": "r²SCAN", "program": "our DFT code", "energy_above_hull_meV_per_atom": 50, "magnetic_order": "none"}, "notes_on_the_results": {"notes": ["Within 1.5 eV of the Fermi level the density of states, per eV and atom and averaged over about 0.1 eV, is highest (1.12) at the upper end of that range. Within 1.5 eV of the Fermi level it is lowest (0.32) at −0.75 eV."]}, "run_times": {"this_property": ["Our DFT code, r²SCAN single point with density of states (20 atoms, 240 k-points, 1,323-point k-mesh for the density of states): 47 s on 16 vCPUs (AMD EPYC)."]}}